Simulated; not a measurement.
{"formula": "LaYO3", "space_group": "Imma", "property": "Raman spectrum", "method": {"name": "harmonic modes at Γ, from force constants, Born charges and Raman tensors by perturbation theory in r²SCAN, with Placzek's formula for a powder's areas at 532 nm and 300 K, off resonance", "program": "The DFT code, with our own scripts for the modes, their symmetries and their areas", "known_error": "In our tests on 40 insulators, half of 110 measured Raman lines were met within 1.4%, and nine in ten within 7%; none of those crystals had an imaginary mode at Γ."}, "notes": ["Strongest means of largest area. Widths aren't calculated, and a narrow line may stand taller.", "Only a few kinds of bond are examined in naming a mode's motion, so it may also stretch others.", "Wavevectors q are in the reciprocal axes of the conventional cell. After ≡ comes the shortest equivalent one.", "The remaining notes are on the crystal's structure and ground state.", "The gap in r²SCAN is typically 20 to 30% too narrow, by our tests."], "caution": "Some of these results are doubtful; see the notes after them.", "values": {"lines_allowed_by_symmetry": 12, "strongest_line_cm-1": null, "strongest_line_percent_of_area": null, "strongest_line_efficiency_1e-9_per_cm_per_sr": null, "total_efficiency_1e-9_per_cm_per_sr": null, "lines": [{"frequency_cm-1": 98, "symmetry": "B2g", "area_percent_of_strongest": null, "kinetic_energy_and_motion": "La 87%"}, {"frequency_cm-1": 130, "symmetry": "B3g", "area_percent_of_strongest": null, "kinetic_energy_and_motion": "La 99%"}, {"frequency_cm-1": 142, "symmetry": "B1g", "area_percent_of_strongest": null, "kinetic_energy_and_motion": "O 100%; stretches La–O"}, {"frequency_cm-1": 164, "symmetry": "Ag", "area_percent_of_strongest": null, "kinetic_energy_and_motion": "La 99%"}, {"frequency_cm-1": 246, "symmetry": "B2g", "area_percent_of_strongest": null, "kinetic_energy_and_motion": "O 88%"}, {"frequency_cm-1": 334, "symmetry": "B3g", "area_percent_of_strongest": null, "kinetic_energy_and_motion": "O 99%; stretches La–O"}, {"frequency_cm-1": 366, "symmetry": "B2g", "area_percent_of_strongest": null, "kinetic_energy_and_motion": "O 99%"}, {"frequency_cm-1": 386, "symmetry": "Ag", "area_percent_of_strongest": null, "kinetic_energy_and_motion": "O 99%; stretches La–O"}, {"frequency_cm-1": 406, "symmetry": "B3g", "area_percent_of_strongest": null, "kinetic_energy_and_motion": "O 100%; stretches Y–O"}, {"frequency_cm-1": 413, "symmetry": "Ag", "area_percent_of_strongest": null, "kinetic_energy_and_motion": "O 100%; stretches La–O"}, {"frequency_cm-1": 510, "symmetry": "B1g", "area_percent_of_strongest": null, "kinetic_energy_and_motion": "O 100%; stretches Y–O"}, {"frequency_cm-1": 638, "symmetry": "B3g", "area_percent_of_strongest": null, "kinetic_energy_and_motion": "O 100%; stretches Y–O"}], "optical_modes_by_where_symmetry_allows_them": {"Raman": "3Ag + 2B1g + 3B2g + 4B3g", "infrared": "5B1u + 4B2u + 4B3u", "neither Raman nor infrared": "2Au"}, "mean_electronic_permittivity": 4.25}, "structure": {"cell": {"a": 6.009, "b": 8.673, "c": 5.939}, "sites": [["La", "4e", 0, 0.25, 0.47], ["Y", "4a", 0, 0, 0], ["O", "4e", 0, 0.25, 0.8606], ["O", "8g", 0.25, 0.0808, 0.25]], "relaxed_in": "r²SCAN", "starting_structure": "a calculated one from the Alexandria database"}, "ground_state": {"method": "r²SCAN", "program": "dft", "energy_above_hull_meV_per_atom": 53, "magnetic_order": "none"}, "notes_on_the_results": {"notes": ["By the unsettled areas, the line of largest area, at 142 cm⁻¹ and of symmetry B1g, has an efficiency of 225 × 10⁻⁹ per cm and steradian, and 38% of the area of all the lines. Together, they have 590 × 10⁻⁹ per cm and steradian.", "No strongest line or area counts as a value, since the structure is unstable as calculated.", "In the vibration at 142 cm⁻¹, with the largest move of an atom taken as 0.1 Å, the first-order changes of length include −0.08 to +0.08 Å for La–O (2.32 to 2.47 Å long, and changing most at 2.47).", "For the three strongest lines by the unsettled areas, the sites with at least 15% of the kinetic energy are: O2 (100%) in the B1g line at 142 cm⁻¹; O1 (99%) in the Ag line at 386 cm⁻¹; O1 (67%) and O2 (21%) in the B2g line at 246 cm⁻¹. An element's sites are numbered in the structure's order.", "An imaginary frequency means that in r²SCAN the crystal would distort along that vibration. Moving the atoms along the vibration at 59i cm⁻¹ would lower the space group to Ima2.", "An imaginary mode, B3u at 59i cm⁻¹, isn't Raman-active, and so isn't among the lines.", "Its harmonic spectrum, by frozen waves, has a mode of 104i cm⁻¹ at the zone-boundary point q = (0, 0, 1) ≡ (0, 1, 0), so the crystal may distort at 0 K, and all of this is for the undistorted structure.", "The remaining notes are on the crystal's structure and ground state.", "Another structure of this formula, one from the Materials Project in space group Pnma, lies 37 meV per atom below the crystal."]}, "run_times": {"this_property": ["r²SCAN DFPT Γ-point phonons, permittivity and Born charges with their ground state (10 atoms, 72 k-points, further k-points of its own for the field's response): 17 s on 16 vCPUs (Intel Xeon).", "r²SCAN DFPT Raman tensors and χ⁽²⁾ with their ground state (10 atoms, 3×3×3 k-mesh, further k-points of its own for the field's response): 49 s on 16 vCPUs (Intel Xeon).", "Together these used 18 vCPU-minutes."]}}